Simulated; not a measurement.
{"formula": "ZrSn3", "space_group": "Cmcm", "property": "Mössbauer parameters", "of": {"nucleus": "119Sn"}, "method": {"name": "r²SCAN", "program": "dft", "known_error": "In our tests its isomer shifts missed 27 measured ones by 0.12 mm/s on average, and its splittings were typically a quarter off, and too large for tin(II)."}, "notes": ["The parameters are for atoms at rest. Velocities are for the γ ray of 23.87 keV. The splitting has the sign of eQVzz, for the excited level's tabulated quadrupole moment Q of −132 mb (Stone, IAEA, INDC(NDS)-0833, 2021). A site's number counts its element's sites in the structure's order.", "The isomer shift is against CaSnO₃ or SnO₂, from the density at the nucleus by a straight line that is fitted to the measured shifts of 27 sites. How well it ranks similar crystals hasn't been tested.", "Spin–orbit coupling is left out, which can move the gradients at and beside Sn. In our tests it moved some heavy elements' by next to nothing, and Bi's in Bi₂Se₃ by over half.", "The remaining notes are on the crystal's structure and ground state.", "r²SCAN puts grey tin, the reference for Sn, about 0.1 eV per atom too far below white tin, the metal (against the real difference in Mehl et al., arXiv:2010.07168). So a metal's formation energy can be about 0.1 eV too high for each Sn atom, as our fit to measured intermetallics also finds, with a wide scatter. That changes its energy above the hull only where elemental Sn is a competing phase."], "values": {"sites": {"Sn1": {"isomer_shift_mm_per_s": 2.07, "quadrupole_splitting_mm_per_s": -1.5, "Vzz_1e21_V_per_m2": 17.6, "asymmetry": 0.39, "Vzz_axis": "along b"}, "Sn2": {"isomer_shift_mm_per_s": 2.07, "quadrupole_splitting_mm_per_s": -0.67, "Vzz_1e21_V_per_m2": 7.91, "asymmetry": 0.36, "Vzz_axis": "along c"}, "Sn3": {"isomer_shift_mm_per_s": 2.08, "quadrupole_splitting_mm_per_s": -0.61, "Vzz_1e21_V_per_m2": 7.39, "asymmetry": 0.14, "Vzz_axis": "along a"}}, "mean_isomer_shift_mm_per_s": 2.07}, "structure": {"cell": {"a": 4.249, "b": 21.3, "c": 4.291}, "sites": [["Zr", "4c", 0, 0.0787, 0.25], ["Sn", "4c", 0, 0.4521, 0.25], ["Sn", "4c", 0, 0.6824, 0.25], ["Sn", "4c", 0, 0.818, 0.25]], "relaxed_in": "r²SCAN", "starting_structure": "a calculated one from the Alexandria database"}, "ground_state": {"method": "r²SCAN", "program": "dft", "energy_above_hull_meV_per_atom": 91, "magnetic_order": "none"}, "notes_on_the_results": {"notes": ["By Löwdin's projections, Sn1's valence shell holds 1.43 s and 2.78 p electrons, of which the p orbital along the axis of Vzz holds 0.78 electrons, and the two across it 1.00 each on average; Sn2's valence shell holds 1.40 s and 2.63 p electrons, of which the p orbital along the axis of Vzz holds 0.83 electrons, and the two across it 0.90 each on average; Sn3's valence shell holds 1.40 s and 2.62 p electrons, of which the p orbital along the axis of Vzz holds 0.83 electrons, and the two across it 0.90 each on average. These counts move charge from anions to cations, so they compare only between sites with like neighbours, and to about 0.03 electron. In our tests such counts followed large changes of a gradient, but not always those of about 10%. In a few test crystals an s electron was worth about +3.6 mm/s of shift, and a p electron −0.4."]}, "run_times": {"this_property": ["r²SCAN single point with electric field gradients, 2 runs (8 atoms): 8 s (900 k-points) and 14 s (2,160 k-points) on 16 vCPUs (AMD EPYC).", "r²SCAN single point (8 atoms, 480 k-points): 35 s on 4 vCPUs (Intel Xeon).", "Together these used 8.2 vCPU-minutes."]}}